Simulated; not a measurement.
{"layers_of": "(CH3)3CN", "formula": "C4H9N", "series": "Only the coverage changes.", "face": "Al₃Ta(110)", "about": "Part of a network of reactions for the thermal atomic layer deposition of Al3Ta on itself. The slab was cut from the crystal at rev-vdW-DF2's lattice (a = 3.846, c = 8.550 Å), and is 8.1 Å thick, with its lowest 57% of atoms held and Al outermost. In rev-vdW-DF2 it had the lowest surface energy of 23 endings of 9 low-index faces that aren't polar, each in its smallest cell, at chemical potentials midway between those of the film's equilibria with its two neighbouring solids. In rev-vdW-DF2's tests of this slab with Cl, CO and an adatom, a finer k-mesh than the energies' moved an energy of adsorption by up to 0.01 eV (0.7%), a wider cell (where the site was the same) by 0.01 eV (0.6%), and more held layers by 0.04 eV (2.3%), where the percentages are of those energies' mean size.", "method": "Plane-wave PAW DFT in our DFT code. rev-vdW-DF2 made the structures and vibrations, from starts that learned potentials proposed, and r²SCAN+rVV10, optB88-vdW and RPBE are single points on those structures. optB88-vdW is close kin to rev-vdW-DF2, so their agreement shows little. RPBE has no dispersion, so it binds large fragments too weakly, to the slab and to each other. A star marks what is adsorbed. Energies are electronic, with no zero-point energy unless they say so. PET-MAD ran with D3 dispersion. The slab is Al88Ta24, with its lowest 64 atoms held, in a cell of 1.86 nm² by 27.5 Å, with a dipole correction. Its k-mesh is 2×2 shifted for structures and 3×3 shifted for energies, which are extrapolated from a Gaussian smearing of 0.2 eV. Each energy had a search for lower electronic states. rev-vdW-DF2's also tested for a magnet, and the other methods have spin only where it found one. Each layer is the lowest that was found with every copy whole and touching the slab, and with no atom of the slab over about 1.8 Å from its site. It has to repeat with the cell, so an order that doesn't fit is missed. Copies may not come within bonding distance, of about 1.25 single bonds, except by metal, Si or B atoms, or as bare P. Nothing here tests a layer against breaking up, or against a compound of the film. The cell holds only a few copies, and some counts can't pack evenly in it. So where the binding jumps, and by how much, depends on the cell as well as on the ligand. ", "known_errors": ["Against 9 binding energies of H, O and small molecules on Ru, Rh and Ir, derived from measurements, the mean absolute error was 0.33 eV (29% of the mean size) in rev-vdW-DF2, 0.49 (43%) in r²SCAN+rVV10, 0.33 (29%) in optB88-vdW and 0.29 (25%) in RPBE. In rev-vdW-DF2, all of them were too strong. RPBE's error is mostly that of NH₃ and two alkanes, which it binds too weakly or not at all. In rev-vdW-DF2, 7 differences between them of over 0.2 eV (0.61 on average) were 25% off, and 100% had the right sign. So rev-vdW-DF2 missed our pass mark (0.2 eV and 25%, with differences under 50% off and 85% right in sign). Trends between faces are barely tested. No measured case had a halogen, a precursor or a large ligand, or was on Mo or a compound.", "Against the 7 densest layers seen in vacuum on Ru and Rh, the mean absolute error was 0.10 of a layer (17% of the mean size) in rev-vdW-DF2, 0.14 (23%) in r²SCAN+rVV10, 0.10 (17%) in optB88-vdW and 0.08 (14%) in RPBE. Ours end where one more molecule binds by under 30 kT, partly at assumed temperatures, and Cl's and Br's were 56% and 31% too dense in rev-vdW-DF2, though slow sticking may limit the measured ones. Against 2 measured falls of binding with coverage on Ru, the mean absolute error was 0.18 eV (41% of the mean size) in rev-vdW-DF2, 0.15 (34%) in r²SCAN+rVV10, 0.18 (40%) in optB88-vdW and 0.07 (16%) in RPBE. So rev-vdW-DF2 met our pass mark (20% in the layers, and 0.2 eV and 50% in the falls). No measured case was of a large ligand, or on Mo or a compound.", "For 42 random fragments and faces, a search twice as long from another seed differed by 0.010 eV a copy on average over 216 counts (4% of their mean change with coverage), and 0.24 at worst, where no atom of the slab had moved by over 0.8 Å. Where one had, it was 0.037 eV a copy on average over 69 counts (11% of their mean change with coverage), and 0.23 at worst.", "In 54 random cases with no spin in the narrower cells, VASP's r²SCAN+rVV10 gave the changes in a copy's mean energy with coverage within 0.011 eV of this program's on average (2.4% of their mean size), and 0.05 eV at worst."], "search": "At each count the learned potential PET-MAD began 48 to 96 relaxations, of ordered and random arrangements and of changes to the lowest. Another learned potential also ranked the lowest, with short anneals. DFT relaxed up to 4 of each count, and a lower one may exist.", "reaction": "4 CH4(g) + NH3(g) → (CH3)3CN* + 5 H2(g)", "how_to_read": "A further copy's energy is the mean for those added since the row before. Structures have z from the clean slab's highest atom, and leave out H. Distances between copies leave out H.", "clean_face_in_rev-vdW-DF2": {"sides_Å": [[13.84, 0.0], [-3.27, 13.44]], "repeats_of_its_smallest_cell": 8, "work_function_eV": 4.01, "highest_atoms_Å": "Ta 7.92 10.08 -1.26; Ta -1.63 6.72 -1.26; Ta 3.15 8.40 -1.26; Ta 7.42 5.04 -1.26; Ta 11.70 1.68 -1.26; Ta 2.64 3.36 -1.26; Ta 6.92 0.00 -1.26; Ta -1.13 11.76 -1.26; Al 5.79 11.76 -1.05; Al 10.06 8.40 -1.05; Al 1.01 10.08 -1.05; Al 5.28 6.72 -1.05; Al 9.56 3.36 -1.05; Al 0.50 5.04 -1.05; Al 4.78 1.68 -1.05; Al 0.00 0.00 -1.05; Al 3.40 10.92 0.00; Al 7.67 7.56 0.00; Al -1.38 9.24 0.00; Al 2.89 5.88 0.00; Al 7.17 2.52 0.00; Al 11.95 4.20 0.00; Al 2.39 0.84 0.00; Al 8.18 12.60 0.00; Al 5.54 9.24 0.00; Al 9.81 5.88 0.00; Al 0.76 7.56 0.00; Al 5.03 4.20 0.00; Al 9.31 0.84 0.00; Al 0.25 2.52 0.00; Al 1.26 12.60 0.00; Al 10.31 10.92 0.00"}, "layers": [{"copies": 1, "per_nm²": 0.5, "each_further_copy_eV": {"rev-vdW-DF2": 1.54, "r²SCAN+rVV10": 1.91, "optB88-vdW": 1.38, "RPBE": 3.33, "range": "1.95 eV, 96% of their mean size (0.53 eV without RPBE)", "signs": "agree"}, "in_rev-vdW-DF2": {"copies_by_their_bonds": {"N to 2 Al and 1 Ta": 1}, "bonds_to_the_slab_Å": {"N–Al": "1.87", "N–Ta": "2.44"}, "mean_bader_charge_e": -1.56, "work_function_eV": 3.79, "largest_move_of_a_slab_atom_Å": 0.14, "structure_Å": "C -3.21 4.84 3.06; C -2.32 5.86 2.32; C -2.75 7.27 2.72; C -0.87 5.64 2.74; N -2.50 5.62 0.85"}}, {"copies": 2, "per_nm²": 1.1, "each_further_copy_eV": {"rev-vdW-DF2": 1.49, "r²SCAN+rVV10": 1.85, "optB88-vdW": 1.32, "RPBE": 3.34, "range": "2.02 eV, 101% of their mean size (0.53 eV without RPBE)", "signs": "agree"}, "mean_of_all_copies_eV": {"rev-vdW-DF2": 1.51, "r²SCAN+rVV10": 1.88, "optB88-vdW": 1.35, "RPBE": 3.34}, "in_rev-vdW-DF2": {"copies_by_their_bonds": {"N to 2 Al and 1 Ta": 2}, "bonds_to_the_slab_Å": {"N–Al": "1.87", "N–Ta": "2.45"}, "to_the_nearest_other_copy_Å": "3.72", "mean_bader_charge_e": -1.56, "work_function_eV": 3.6, "largest_move_of_a_slab_atom_Å": 0.14, "structure_Å": "C 3.46 2.42 2.71; C 1.98 2.51 2.32; C 1.43 3.88 2.73; C 1.20 1.42 3.08; N 1.78 2.26 0.86; C 7.12 11.05 2.72; C 8.59 10.93 2.32; C 9.11 9.55 2.73; C 9.40 12.00 3.08; N 8.79 11.19 0.86"}}, {"copies": 3, "per_nm²": 1.6, "each_further_copy_eV": {"rev-vdW-DF2": 1.75, "r²SCAN+rVV10": 2.13, "optB88-vdW": 1.57, "RPBE": 3.65, "range": "2.08 eV, 91% of their mean size (0.56 eV without RPBE)", "signs": "agree"}, "mean_of_all_copies_eV": {"rev-vdW-DF2": 1.59, "r²SCAN+rVV10": 1.96, "optB88-vdW": 1.42, "RPBE": 3.44}, "in_rev-vdW-DF2": {"copies_by_their_bonds": {"N to 2 Al and 1 Ta": 3}, "bonds_to_the_slab_Å": {"N–Al": "1.86 to 1.87", "N–Ta": "2.44 to 2.45"}, "to_the_nearest_other_copy_Å": "3.60 to 4.38", "work_function_eV": 3.44, "largest_move_of_a_slab_atom_Å": 0.15, "structure_Å": "C 12.79 1.09 2.71; C 12.35 2.50 2.32; C 10.88 2.69 2.73; C 13.21 3.53 3.07; N 12.54 2.75 0.85; C 7.42 10.69 2.69; C 7.39 9.20 2.32; C 8.73 8.58 2.74; C 6.26 8.51 3.10; N 7.12 8.98 0.86; C 1.90 11.69 3.05; C 2.85 12.67 2.33; C 2.44 14.10 2.67; C 4.27 12.42 2.83; N 2.75 12.39 0.86"}}, {"copies": 4, "per_nm²": 2.2, "each_further_copy_eV": {"rev-vdW-DF2": 1.76, "r²SCAN+rVV10": 2.09, "optB88-vdW": 1.55, "RPBE": 3.78, "range": "2.23 eV, 97% of their mean size (0.54 eV without RPBE)", "signs": "agree"}, "mean_of_all_copies_eV": {"rev-vdW-DF2": 1.63, "r²SCAN+rVV10": 2.0, "optB88-vdW": 1.46, "RPBE": 3.52}, "in_rev-vdW-DF2": {"copies_by_their_bonds": {"N to 2 Al and 1 Ta": 4}, "bonds_to_the_slab_Å": {"N–Al": "1.86 to 1.88", "N–Ta": "2.44 to 2.56"}, "to_the_nearest_other_copy_Å": "3.53 to 3.87", "work_function_eV": 3.26, "largest_move_of_a_slab_atom_Å": 0.15, "structure_Å": "C 12.92 1.17 2.77; C 12.22 2.46 2.32; C 10.72 2.35 2.62; C 12.78 3.64 3.13; N 12.50 2.74 0.87; C 6.83 10.46 2.84; C 7.39 9.13 2.34; C 8.88 9.06 2.66; C 6.67 7.99 3.08; N 7.11 8.95 0.87; C 2.59 11.37 3.09; C 2.97 12.65 2.32; C 2.06 13.79 2.78; C 4.42 13.04 2.66; N 2.78 12.38 0.86; C 4.73 4.62 3.08; C 3.37 4.38 2.40; C 2.88 2.98 2.76; C 2.37 5.42 2.93; N 3.55 4.56 0.92"}}, {"copies": 5, "per_nm²": 2.7, "each_further_copy_eV": {"rev-vdW-DF2": 1.95, "r²SCAN+rVV10": 2.28, "optB88-vdW": 1.72, "RPBE": 4.1, "range": "2.38 eV, 95% of their mean size (0.56 eV without RPBE)", "signs": "agree"}, "mean_of_all_copies_eV": {"rev-vdW-DF2": 1.7, "r²SCAN+rVV10": 2.05, "optB88-vdW": 1.51, "RPBE": 3.64}, "in_rev-vdW-DF2": {"copies_by_their_bonds": {"N to 2 Al and 1 Ta": 5}, "bonds_to_the_slab_Å": {"N–Al": "1.85 to 1.88", "N–Ta": "2.46 to 2.58"}, "to_the_nearest_other_copy_Å": "3.40 to 3.75", "work_function_eV": 3.12, "largest_move_of_a_slab_atom_Å": 0.15, "structure_Å": "C -2.19 12.64 2.58; C -0.68 12.70 2.32; C -0.12 13.92 3.08; C -0.04 11.43 2.86; N -0.34 12.88 0.87; C 1.74 6.61 3.17; C 2.63 7.53 2.33; C 4.08 7.20 2.64; C 2.32 8.97 2.73; N 2.33 7.29 0.88; C 9.07 1.03 3.08; C 7.68 0.96 2.42; C 6.81 2.07 3.01; C 7.06 -0.39 2.76; N 7.84 1.17 0.94; C 8.77 9.99 2.59; C 7.41 9.34 2.35; C 7.41 8.02 3.15; C 6.34 10.30 2.89; N 7.12 9.03 0.90; C 11.55 7.12 2.80; C 11.45 5.65 2.38; C 12.68 4.87 2.85; C 10.21 5.03 3.04; N 11.30 5.52 0.90"}}, {"copies": 6, "per_nm²": 3.2, "each_further_copy_eV": {"rev-vdW-DF2": 2.65, "r²SCAN+rVV10": 3.05, "optB88-vdW": 2.4, "RPBE": 4.9, "range": "2.50 eV, 77% of their mean size (0.65 eV without RPBE)", "signs": "agree"}, "mean_of_all_copies_eV": {"rev-vdW-DF2": 1.85, "r²SCAN+rVV10": 2.22, "optB88-vdW": 1.66, "RPBE": 3.85}, "in_rev-vdW-DF2": {"copies_by_their_bonds": {"N to 2 Al and 1 Ta": 5, "N to 2 Al": 1}, "bonds_to_the_slab_Å": {"N–Al": "1.85 to 1.88", "N–Ta": "2.48 to 2.51"}, "to_the_nearest_other_copy_Å": "3.29 to 3.63", "work_function_eV": 3.19, "largest_move_of_a_slab_atom_Å": 0.18, "structure_Å": "C 2.13 8.83 2.80; C 2.59 7.45 2.33; C 4.08 7.31 2.57; C 1.87 6.39 3.16; N 2.28 7.25 0.88; C 12.70 4.93 2.87; C 11.61 5.88 2.37; C 10.32 5.63 3.17; C 12.02 7.33 2.67; N 11.35 5.63 0.91; C 10.30 2.29 2.61; C 11.01 0.97 2.32; C 12.48 1.05 2.70; C 10.36 -0.09 3.21; N 10.82 0.60 0.88; C 6.23 10.19 2.90; C 7.32 9.25 2.36; C 8.70 9.84 2.62; C 7.27 7.91 3.11; N 7.07 8.99 0.90; C -0.75 13.92 3.09; C -0.56 12.59 2.36; C 0.64 11.85 2.95; C -1.80 11.73 2.63; N -0.30 12.87 0.90; C 6.91 3.97 3.69; C 5.91 3.11 2.90; C 6.15 1.63 3.21; C 4.49 3.52 3.34; N 6.09 3.35 1.46"}}, {"copies": 7, "per_nm²": 3.8, "each_further_copy_eV": {"rev-vdW-DF2": 3.81, "r²SCAN+rVV10": 3.97, "optB88-vdW": 3.63, "RPBE": 6.88, "range": "3.25 eV, 71% of their mean size (0.34 eV without RPBE)", "signs": "agree"}, "mean_of_all_copies_eV": {"rev-vdW-DF2": 2.13, "r²SCAN+rVV10": 2.47, "optB88-vdW": 1.94, "RPBE": 4.28}, "in_rev-vdW-DF2": {"copies_by_their_bonds": {"N to 2 Al and 1 Ta": 6, "N to 2 Al": 1}, "bonds_to_the_slab_Å": {"N–Al": "1.84 to 1.90", "N–Ta": "2.50 to 2.63"}, "to_the_nearest_other_copy_Å": "3.04 to 3.46", "work_function_eV": 2.98, "largest_move_of_a_slab_atom_Å": 0.22, "structure_Å": "C 6.49 10.40 2.88; C 7.44 9.33 2.34; C 8.89 9.78 2.50; C 7.32 8.06 3.20; N 7.09 9.01 0.92; C 2.79 9.44 2.46; C 2.66 7.92 2.33; C 3.97 7.30 2.77; C 1.59 7.52 3.35; N 2.31 7.44 0.95; C -1.41 12.58 3.26; C -0.23 12.06 2.43; C 1.09 12.32 3.19; C -0.45 10.55 2.39; N -0.16 12.69 1.05; C 11.34 2.25 2.63; C 10.97 0.80 2.40; C 12.07 -0.09 2.98; C 9.66 0.54 3.16; N 10.78 0.52 0.94; C 0.91 2.26 3.28; C 2.03 2.74 2.34; C 2.13 4.24 2.53; C 3.37 2.17 2.74; N 1.74 2.35 0.93; C 6.58 2.24 3.21; C 6.71 3.64 2.55; C 5.87 4.64 3.33; C 8.15 4.08 2.67; N 6.33 3.60 1.12; C 12.99 5.49 2.73; C 11.68 6.14 2.35; C 10.63 5.69 3.36; C 11.81 7.65 2.50; N 11.34 5.71 0.95"}}, {"copies": 8, "per_nm²": 4.3, "each_further_copy_eV": {"rev-vdW-DF2": 3.33, "r²SCAN+rVV10": 3.49, "optB88-vdW": 3.11, "RPBE": 6.41, "range": "3.30 eV, 81% of their mean size (0.38 eV without RPBE)", "signs": "agree"}, "mean_of_all_copies_eV": {"rev-vdW-DF2": 2.28, "r²SCAN+rVV10": 2.6, "optB88-vdW": 2.09, "RPBE": 4.55}, "in_rev-vdW-DF2": {"copies_by_their_bonds": {"N to 2 Al and 1 Ta": 8}, "bonds_to_the_slab_Å": {"N–Al": "1.86 to 1.87", "N–Ta": "2.67"}, "to_the_nearest_other_copy_Å": "3.17", "work_function_eV": 3.02, "largest_move_of_a_slab_atom_Å": 0.09, "structure_Å": "C -1.28 6.02 2.54; C -1.11 7.51 2.40; C -2.44 8.16 2.74; C -0.08 7.92 3.47; N -0.72 7.88 1.01; C 8.28 9.38 2.54; C 8.45 10.88 2.40; C 7.12 11.52 2.74; C 9.48 11.28 3.47; N 8.84 11.24 1.01; C 2.99 2.66 2.54; C 3.17 4.15 2.40; C 1.84 4.79 2.74; C 4.19 4.56 3.47; N 3.56 4.52 1.01; C 7.27 -0.70 2.54; C 7.44 0.79 2.40; C 6.11 1.43 2.74; C 8.47 1.20 3.47; N 7.84 1.16 1.01; C 3.50 7.70 2.54; C 3.67 9.20 2.40; C 2.34 9.84 2.75; C 4.70 9.60 3.47; N 4.06 9.56 1.01; C 12.05 0.98 2.54; C 12.22 2.47 2.40; C 10.89 3.11 2.75; C 13.25 2.88 3.47; N 12.62 2.84 1.01; C 7.77 4.34 2.54; C 7.95 5.83 2.40; C 6.62 6.48 2.75; C 8.97 6.24 3.47; N 8.34 6.20 1.01; C -0.78 11.06 2.54; C -0.61 12.56 2.40; C -1.94 13.20 2.74; C 0.42 12.96 3.47; N -0.21 12.92 1.01"}}, {"copies": 9, "per_nm²": 4.8, "mean_of_all_copies_eV": {"rev-vdW-DF2": 3.31, "r²SCAN+rVV10": 3.71, "optB88-vdW": 3.1, "RPBE": 5.58}, "in_rev-vdW-DF2": {"copies_by_their_bonds": {"N to 2 Al": 4, "N to 2 Al and 1 Ta": 3, "N to 1 Al": 1, "C to 1 Al; N to 2 Al and 1 Ta": 1}, "bonds_to_the_slab_Å": {"C–Al": "2.52", "N–Al": "1.74 to 1.93", "N–Ta": "2.19 to 2.72"}, "to_the_nearest_other_copy_Å": "2.83 to 2.98", "work_function_eV": 3.67, "largest_move_of_a_slab_atom_Å": 1.51, "structure_Å": "C 1.88 4.41 2.72; C 3.28 4.84 2.33; C 4.31 4.07 3.16; C 3.28 6.33 2.61; N 3.57 4.64 0.86; C 7.19 11.09 2.72; C 8.70 10.95 2.46; C 9.32 9.58 2.54; C 9.42 11.62 3.70; N 8.94 11.37 1.02; C 12.07 5.18 3.27; C 11.04 5.88 2.39; C 9.58 5.70 2.82; C 11.26 7.36 2.52; N 11.16 5.50 0.95; C 3.84 11.78 2.71; C 2.65 12.52 2.12; C 1.31 12.04 2.67; C 2.75 13.98 2.45; N 2.64 12.32 0.64; C 0.12 7.72 4.02; C 0.26 8.88 2.99; C -0.71 9.96 3.49; C 1.76 9.22 3.14; N -0.03 8.56 1.57; C 8.74 0.90 3.94; C 8.69 2.16 3.05; C 7.53 3.04 3.53; C 10.01 2.89 3.40; N 8.56 1.91 1.57; C 5.02 8.64 3.48; C 6.29 7.91 3.00; C 7.30 8.21 4.15; C 6.21 6.39 3.06; N 6.59 8.29 1.59; C 2.06 2.37 5.11; C 2.81 1.23 4.35; C 4.21 1.19 5.04; C 2.11 -0.08 4.83; N 2.84 1.41 2.90; C 11.81 0.70 2.28; C 13.19 0.90 1.70; C 13.55 2.25 2.29; C 14.25 -0.11 2.07; N 13.20 1.00 0.19"}}, {"copies": 10, "per_nm²": 5.4, "mean_of_all_copies_eV": {"rev-vdW-DF2": 3.93, "r²SCAN+rVV10": 4.36, "optB88-vdW": 3.74, "RPBE": 6.35}, "in_rev-vdW-DF2": {"copies_by_their_bonds": {"N to 2 Al": 6, "N to 2 Al and 1 Ta": 2, "N to 3 Al and 1 Ta": 2}, "bonds_to_the_slab_Å": {"N–Al": "1.85 to 2.39", "N–Ta": "2.20 to 2.29"}, "to_the_nearest_other_copy_Å": "2.79 to 2.86", "work_function_eV": 3.27, "largest_move_of_a_slab_atom_Å": 1.32, "structure_Å": "C -0.95 6.36 2.51; C -1.24 7.72 1.96; C -2.71 8.06 2.11; C -0.44 8.75 2.73; N -0.74 7.79 0.57; C 7.60 -0.36 2.51; C 7.31 1.01 1.96; C 5.84 1.34 2.11; C 8.11 2.04 2.72; N 7.81 1.07 0.57; C 6.18 10.60 2.49; C 6.97 9.32 2.45; C 8.46 9.45 2.58; C 6.54 8.63 3.79; N 6.78 8.78 1.04; C 0.91 3.88 2.48; C 1.69 2.60 2.45; C 3.18 2.71 2.59; C 1.25 1.91 3.79; N 1.49 2.06 1.04; C 6.45 13.44 4.50; C 7.57 13.42 3.39; C 8.41 12.24 3.94; C 8.27 14.77 3.60; N 7.31 13.37 1.89; C 1.17 6.71 4.50; C 2.29 6.70 3.39; C 3.13 5.51 3.93; C 2.99 8.05 3.61; N 2.03 6.65 1.89; C 11.75 4.27 4.34; C 10.43 4.78 3.66; C 9.32 3.99 4.40; C 10.22 6.21 4.22; N 10.41 4.61 2.10; C 3.19 11.00 4.34; C 1.87 11.50 3.66; C 0.76 10.71 4.40; C 1.65 12.94 4.22; N 1.86 11.33 2.10; C -0.98 12.71 2.39; C -2.35 12.45 1.80; C -3.38 13.39 2.32; C -2.65 11.08 2.34; N -2.44 12.51 0.29; C 7.58 5.99 2.39; C 6.21 5.74 1.80; C 5.18 6.68 2.32; C 5.90 4.36 2.34; N 6.12 5.80 0.29"}}], "denser_layers": "The search stopped once further copies bound over 3.5 eV more weakly than a lone one on PET-MAD. ", "unevenness": "In rev-vdW-DF2 these counts lie above patches of a thinner and a denser layer: 7 (0.24 eV a cell), 9 (1.00 eV a cell). Either the copies gather into islands, or the denser layer rebuilds the face, or the cell or the search missed a lower arrangement.", "lower_structures": ["In rev-vdW-DF2, with 9 in the cell, a start in which one of the slab's atoms left its site ended 1.59 eV a cell lower, so that layer is at best metastable.", "In rev-vdW-DF2, with 10 in the cell, a start in which two copies came within bonding distance ended 5.16 eV a cell lower, so that layer is at best metastable."], "whether_the_methods_agree_on_further_copies": {"margin_eV": 0.05, "on_each_member's_sign": {"agree": 8, "disagree": 0}, "on_each_pair's_order": {"agree": 26, "disagree": 0, "too_close_to_tell": 2}}, "doubts": ["Some of these results are doubtful; see the notes after them."], "notes_on_the_results": {"doubts": ["With 9, 10 in the cell, atoms of the slab move by up to 1.5 Å, which the listed structures don't show. So those energies include a lifting of atoms or a rebuilding of the face, which wasn't searched for itself. They can lie several eV a cell above the lowest, so no further copy's energy is listed between such a row and the next."]}, "run_times": ["a search for a fragment's layers with the learned potential PET-MAD (252 atoms): 7,131 s on 16 vCPUs (AMD EPYC).", "anneals by molecular dynamics, and relaxations with a learned potential, and not DFT, 10 runs (126 to 252 atoms): 111 to 174 s each on one shared H100.", "relaxations with a learned potential, and not DFT, 10 runs (126 to 252 atoms): 2 to 4 s each on one shared H100.", "rev-vdW-DF2 relaxation of a slab in our DFT code, 38 runs (112 to 252 atoms): 74 to 1,393 s each on 16 vCPUs (AMD EPYC, Intel Xeon).", "rev-vdW-DF2 single point on a slab in our DFT code, with a search for lower electronic states, 4 runs (112 to 140 atoms): 42 to 577 s each on 16 vCPUs (AMD EPYC).", "r²SCAN+rVV10 single point on a slab in our DFT code, with a search for lower electronic states, 7 runs (112 to 196 atoms): 257 to 487 s each on 16 vCPUs (AMD EPYC).", "optB88-vdW single point on a slab in our DFT code, with a search for lower electronic states, 7 runs (112 to 196 atoms): 103 to 224 s each on 16 vCPUs (AMD EPYC).", "RPBE single point on a slab in our DFT code, with a search for lower electronic states, 7 runs (112 to 196 atoms): 89 to 167 s each on 16 vCPUs (AMD EPYC, Intel Xeon).", "a run of our DFT code that needed more memory, 4 runs (154 to 196 atoms): 232 to 486 s each on 16 vCPUs (AMD EPYC, Intel Xeon).", "rev-vdW-DF2 single point on a slab in our DFT code, with a search for lower electronic states, 8 runs (154 to 252 atoms): 289 to 573 s each on 32 vCPUs (AMD EPYC, Intel Xeon).", "r²SCAN+rVV10 single point on a slab in our DFT code, with a search for lower electronic states, 4 runs (210 to 252 atoms): 191 to 394 s each on 32 vCPUs (AMD EPYC, Intel Xeon).", "optB88-vdW single point on a slab in our DFT code, with a search for lower electronic states, 4 runs (210 to 252 atoms): 95 to 165 s each on 32 vCPUs (AMD EPYC, Intel Xeon).", "RPBE single point on a slab in our DFT code, with a search for lower electronic states, 4 runs (210 to 252 atoms): 57 to 98 s each on 32 vCPUs (AMD EPYC, Intel Xeon)."]}